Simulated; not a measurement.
{"material": "A free film of hexagonal (P-3m1) La2O3 with (01-11) faces, 3 layers of cations thick, at its crystal's own lattice, bare", "series": ["A free film of hexagonal (P-3m1) La2O3 with (01-11) faces, at its crystal's own lattice, bare. What changes is the thickness."], "method": "Plane-wave PAW DFT in VASP 6.6.1, with static nuclei and a 600 eV cutoff, on a neutral periodic film of La6O9 with 14 Å of vacuum and a dipole correction. It was cut from the crystal's r²SCAN+rVV10 structure (indexed on a cell of 3.927, 3.927 and 6.079 Å at 90.0°, 90.0° and 120.0°), with a face of 3.927 × 7.237 Å at 74.3°. Energies are on a 3×1 k-mesh that is shifted off Γ. Levels are on a 4×2 one with Γ, which can miss a band's edge, and so are HSE06's energies, as differences from r²SCAN+rVV10's. One-shot HSE06 is HSE06's energy and levels on r²SCAN+rVV10's orbitals, without self-consistency. There is no vibrational energy, substrate or electrode. The learned potential PET-MAD, with an electrostatic term of ours, relaxed 181 arrangements of a face on 1 cut between the layers of cations, with the inside held, and then 10 whole films. With its steps, r²SCAN+rVV10 relaxed 1 structure. No larger cell was searched, and no other phase unless the film fell into it. Every atom was free, with no symmetry. The other functionals' values are single points on that structure and on its crystal's. By our own marks, a film keeps its phase if at most a twentieth of its middle layers' bonds break, as few are new, and as vectors they lie within 0.35 Å of the crystal's on average. A bond that moves by over 1.2 Å counts as broken.", "known_errors": ["r²SCAN+rVV10's bare surface energies, as means over Wulff shapes, against 17 measured on oxides, nearly all by calorimetry on powders: 28% off on average (our mark is 25%), and 7 are too large in size; the changes between them are 79% off (mark 50%), and 37 of 49 go the right way. This missed our marks. The measurements disagree too: monoclinic ZrO2 has 3.45 J/m² by its heat of solution (Radha et al., 2009), and 1.93 by that of adsorbing water (Drazin and Castro, 2015).", "r²SCAN+rVV10's shifts of the outer atoms, against 18 from diffraction on TiO2, Al2O3, MgO and ZnO: 64% off on average (our mark is 40%), and 12 are too large in size; 16 of 18 have the right sign. This missed our marks.", "The crystals' ionisation energies in HSE06, one-shot or self-consistent, against 9 from photoemission on oxides and GaN: 7% off on average (our mark is 10%), and 3 are too large in size; the changes between them are 71% off (mark 50%), and 24 of 27 go the right way. This missed our marks.", "A search with twice the effort, from another seed, found a lower form, by over 0.02 J/m², in 0 of 40 bare films that keep their phase. The largest gain was 0.00 J/m², or 0% of their mean surface energy.", "The records give the forms so found, but a film with no such start may have missed as much.", "In PBEsol, Quantum ESPRESSO's energies for each area differ from VASP's by 1.1% on average, in 82 of our bare films.", "On average over the 28 of our bare La2O3 films that had both, one-shot HSE06 differs from self-consistent HSE06 by 0.1% in the energy for each area, +0.13 eV (+2.4%) in the ionisation energy and +0.15 eV (+3.5%) in the gap."], "thickness_at_the_crystal's_density_nm": 0.89, "r²SCAN+rVV10_phase": "Of the 22 bonds that its middle has as cut, it has broken 0, and it has made 0 new. As vectors they lie 0.05 Å from the crystal's. The coordination there is 6.2. So it keeps its phase.", "energies": {"about": "The film's energy over that of its crystal, for the area of its two faces, so it's their mean.", "surface_energy_J_per_m2": {"r²SCAN+rVV10": 0.943, "r²SCAN": 0.767, "PBEsol": 0.739, "LDA": 0.877, "one-shot HSE06": 0.69, "HSE06": 0.692, "spread_as_percent_of_the_main_value": 27}, "the_compound's_usual_phase": "hexagonal (P-3m1)", "the_film's_energy_over_that_phase's_crystal_meV_per_cation": {"r²SCAN+rVV10": 536.7, "r²SCAN": 436.5, "PBEsol": 420.8, "LDA": 499.2, "one-shot HSE06": 392.9, "HSE06": 393.7}}, "r²SCAN+rVV10_stress": {"about": "The film's stress beyond its crystal's, as the mean of its two faces. It's positive where a face would shrink, and x is along the cell's first axis.", "surface_stress_N_per_m": {"xx": 2.09, "yy": 1.22, "xy": 0.0}}, "levels_eV": {"the_top's_vacuum_over_the_bottom's": {"r²SCAN+rVV10": 0.0, "r²SCAN": 0.0, "PBEsol": 0.0, "LDA": 0.0, "HSE06": 0.0}, "about_the_edges": "Against the vacuum beside each face. The film's own edges are its last filled and first empty levels, wherever in the film they lie. The crystal's edges are those of the bulk, placed by the mean potential at the middle layers' cations, so they leave out surface states and confinement.", "the_film's_own_edges": {"r²SCAN+rVV10": {"top": {"ionisation_energy": 5.01, "electron_affinity": 1.23}, "bottom": {"ionisation_energy": 5.01, "electron_affinity": 1.23}, "gap": 3.79}, "one-shot HSE06": {"top": {"ionisation_energy": 5.72, "electron_affinity": 1.06}, "bottom": {"ionisation_energy": 5.72, "electron_affinity": 1.06}, "gap": 4.66}, "HSE06": {"top": {"ionisation_energy": 5.6, "electron_affinity": 1.09}, "bottom": {"ionisation_energy": 5.6, "electron_affinity": 1.08}, "gap": 4.52}}, "the_crystal's_edges": {"r²SCAN+rVV10": {"top": {"ionisation_energy": 5.01, "electron_affinity": 0.76}, "bottom": {"ionisation_energy": 5.01, "electron_affinity": 0.76}, "gap": 4.25}, "one-shot HSE06": {"top": {"ionisation_energy": 5.72, "electron_affinity": 0.23}, "bottom": {"ionisation_energy": 5.72, "electron_affinity": 0.23}, "gap": 5.5}, "HSE06": {"top": {"ionisation_energy": 5.6, "electron_affinity": 0.22}, "bottom": {"ionisation_energy": 5.6, "electron_affinity": 0.22}, "gap": 5.38}}, "a_triplet's_energy_over_this_state_in_r²SCAN+rVV10": "about 4.2. "}, "r²SCAN+rVV10_structure": {"about": "Coordinations are Hoppe's effective ones, with their weighted bond lengths. An anion's charge is Bader's, with its hydrogens'. A face's anions are those down to 1.2 Å under its outer layer of cations.", "space_group_within_0.05_A": "C2/m", "its_cut_leaves_two_like_faces": true, "the_crystal": {"coordination": 6.0, "bond_A": 2.45, "bader_charge_e": 2.08, "anions": ["2 O on 4 cations at 2.38 Å, -1.36 e", "1 O on 6 cations at 2.71 Å, -1.43 e"]}, "layers_of_cations_from_the_top": {"coordination": [4.9, 6.2, 4.9], "bond_A": [2.408, 2.449, 2.408], "bader_charge_e": [2.07, 2.08, 2.07]}, "spacings_between_them_A": [2.936, 2.936], "their_changes_from_the_crystal's_percent": [-1.1, -1.1], "each_face's_anions_and_any_foreign_ones_inside": {"top": ["1 O on 3 cations at 2.34 Å, -1.37 e", "1 O on 4 cations at 2.37 Å, -1.35 e", "1 O on 5 cations at 2.71 Å, -1.45 e"], "bottom": ["1 O on 3 cations at 2.34 Å, -1.37 e", "1 O on 4 cations at 2.37 Å, -1.35 e", "1 O on 5 cations at 2.71 Å, -1.45 e"]}, "cell_A": [[3.927, 0.0, 0.0], [1.964, 6.965, 0.0], [0.0, 0.0, 21.6]], "fractional_positions": {"O": "0.8266 0.3445 0.6763; 0.0541 0.8904 0.6308; 0.2588 0.4802 0.5922; 0.4480 0.1021 0.5444; 0.6643 0.6689 0.5000; 0.8811 0.2358 0.4556; 0.0699 0.8577 0.4078; 0.2757 0.4476 0.3692; 0.5020 0.9934 0.3237", "La": "0.4073 0.1831 0.6484; 0.6802 0.6374 0.6234; 0.0310 0.9360 0.5145; 0.2980 0.4018 0.4855; 0.6484 0.7005 0.3766; 0.9211 0.1547 0.3516"}}, "run_times": ["a crystal's r²SCAN+rVV10 relaxation in VASP, with steps from PET-MAD (5 atoms): 461 s on 8 vCPUs (AMD EPYC).", "a search of the faces with the learned potential PET-MAD, 2 runs (15 atoms): 63 to 88 s each on 16 vCPUs (AMD EPYC, Intel Xeon).", "a film's r²SCAN+rVV10 relaxation in VASP, with steps from PET-MAD (15 atoms): 332 s on 8 vCPUs (Intel Xeon).", "a film's single points in VASP, in r²SCAN+rVV10, r²SCAN, PBEsol and the LDA, with Bader's charges by critic2 (15 atoms): 548 s on 8 vCPUs (Intel Xeon).", "a film's r²SCAN+rVV10 single point in VASP, as a triplet (15 atoms): 1,039 s on 8 vCPUs (Intel Xeon).", "a film's one-shot HSE06 single point in VASP, after one in r²SCAN+rVV10 (15 atoms): 203 s on 16 vCPUs (Intel Xeon).", "a film's HSE06 single point in VASP, after one in r²SCAN+rVV10 (15 atoms): 1,844 s on 16 vCPUs (Intel Xeon).", "a crystal's single points in VASP, in r²SCAN+rVV10, r²SCAN, PBEsol and the LDA, with Bader's charges by critic2, 2 runs (5 atoms): 144 to 186 s each on 8 vCPUs (AMD EPYC).", "a crystal's one-shot HSE06 single point in VASP, after one in r²SCAN+rVV10, 2 runs (5 atoms): 117 to 155 s each on 8 vCPUs (AMD EPYC).", "a crystal's HSE06 single point in VASP, after one in r²SCAN+rVV10, 2 runs (5 atoms): 1,237 to 1,448 s each on 16 vCPUs (AMD EPYC)."]}